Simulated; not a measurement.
{"formula": "Sr2PtZrO6", "space_group": "Fm-3m", "property": "relaxed structure and formation energy", "method": {"name": "r²SCAN", "program": "our DFT code", "known_error": "On oxides and halides in our tests, it missed measured formation enthalpies by 0.07 eV per atom and volumes by 1% on average. Its competing phases and elements may have used any of our builds. Put on one zero, their energies agreed within 0.13 meV per atom in nine of ten, but about one magnetic run in fifty ended in another state."}, "notes": ["A learned potential took the relaxation's first steps, and DFT finished it. No distortion of lower symmetry was looked for, except any that an order of spins or orbitals brings, so the crystal may be unstable against one.", "The values with spin–orbit coupling rest on a further run, with no atom moved. All the others leave it out. In our tests on six compounds, our DFT code and VASP differed by 0.01 eV per atom on average in the coupling's effect on the formation energy.", "The hull is built from a list of measured and predicted phases of these elements, in the same method. Most of those were relaxed by a learned potential and then loosely by DFT, which in a few left the potential's cell as it was.", "In our tests the cohesive energies of 22 transition metals missed by 0.4 eV per atom on average, and a compound carries its elements' errors in proportion.", "The formation energy is relative to fcc Sr (ferromagnetic in r²SCAN, unlike the real metal; the moments lower that metal by about 8 meV per Sr atom), fcc Pt, ω-Zr (lower in r²SCAN than its usual form) and O₂ molecules.", "Our list of phases has no other structure of this formula, so none was compared.", "In our tests on compounds of Rh, Ir, Pd, Pt or Au with oxygen or a halogen, the gap in r²SCAN was typically 30 to 50% narrower than HSE06's, which may itself be too wide.", "With spin–orbit coupling a gap in r²SCAN is usually too narrow, so it needn't be nearer the real one than the gap without."], "structure": {"cell": {"a": 8.078}, "sites": [["Sr", "8c", 0.25, 0.25, 0.25], ["Pt", "4a", 0, 0, 0], ["Zr", "4b", 0.5, 0.5, 0.5], ["O", "24e", 0.246, 0, 0]], "relaxed_in": "r²SCAN", "before_relaxation": {"source": "a calculated one from the Alexandria database", "space_group": "Fm-3m", "cell": {"a": 8.177}, "sites": [["Sr", "8c", 0.25, 0.25, 0.25], ["Pt", "4a", 0, 0, 0], ["Zr", "4b", 0.5, 0.5, 0.5], ["O", "24e", 0.246, 0, 0]]}}, "values": {"formation_energy_eV_per_atom": -2.667, "energy_above_hull_meV_per_atom": 0, "cohesive_energy_eV_per_atom": 5.87, "band_gap_eV": 2.25, "gap_is_direct": true, "least_direct_gap_eV": 2.25, "density_g_per_cm3": 7.03, "volume_Å3_per_atom": 13.18, "magnetic_order": "none", "formation_energy_with_spin_orbit_eV_per_atom": -2.678, "band_gap_with_spin_orbit_eV": 2.12, "least_direct_gap_with_spin_orbit_eV": 2.14, "dimensions_of_bonding": 3, "is_polar": false, "nearest_neighbours_Å": {"Pt–O": 1.99, "Zr–O": 2.05, "Sr–O": 2.86}, "neighbours": {"Sr": "12 O at 2.86 Å [SrO₁₂ cuboctahedron]", "Pt": "6 O at 1.99 Å [PtO₆ octahedron]", "Zr": "6 O at 2.05 Å [ZrO₆ octahedron]", "O": "1 Pt at 1.99 Å, 1 Zr at 2.05 Å (Pt–O–Zr 180°) and 4 Sr at 2.86 Å"}, "shortest_distances_of_other_pairs_Å": {"Sr–Pt": 3.5, "Sr–Zr": 3.5}, "lowest_mixture_of_other_formulas": [{"formula": "Sr4PtZr3O12", "space_group": "P-1", "share_of_atoms": 0.667, "formation_energy_eV_per_atom": -3.134, "structure_is_by_analogy": true}, {"formula": "SrPtO3", "space_group": "Cmcm", "share_of_atoms": 0.333, "formation_energy_eV_per_atom": -1.721, "structure_is_by_analogy": true}], "energy_above_that_mixture_meV_per_atom": -4}, "notes_on_the_results": {"notes": ["Through its 12 O, Sr shares faces with 6 Sr, 4 Pt and 4 Zr, and corners with 12 Sr. Through its 6 O, Pt shares faces with 8 Sr, and corners with 6 Zr. Through its 6 O, Zr shares faces with 8 Sr, and corners with 6 Pt.", "The relaxed crystal is itself among the listed phases, one from Alexandria.", "No moments survive from a start with parallel spins.", "The band gap is direct, at X. The conduction bands are as low at Γ, to within 0.01 eV."]}, "run_times": {"relaxation_and_ground_state": ["The learned potential PET-MAD, first guess at the structure, which DFT may not use (10 atoms): 11 s on 4 vCPUs (Intel Xeon).", "Our DFT code, r²SCAN single point, 3 runs (10 atoms): from 6 s (4×4×4 k-mesh) to 8 s (7×7×7 k-mesh) on 4 vCPUs (AMD EPYC), summing to 22 s.", "Our DFT code, r²SCAN relaxation (10 atoms, 4×4×4 k-mesh, 5 steps): 8 s on 4 vCPUs (AMD EPYC).", "Our DFT code, r²SCAN single point with band energies, 2 runs (10 atoms, 4×4×4 k-mesh): 6 s (bands at 6 k-points) and 8 s (bands at 33 k-points) on 4 vCPUs (AMD EPYC).", "Our DFT code, r²SCAN+SOC single point with band energies (10 atoms, 4×4×4 k-mesh, bands at 7 k-points): 13 s on 4 vCPUs (AMD EPYC).", "Our DFT code, r²SCAN+SOC single point with band energies (10 atoms, 4×4×4 k-mesh, with a search for the band edges over many further k-points): 7 s on 16 vCPUs (AMD EPYC).", "Together these used 6.4 vCPU-minutes."]}}